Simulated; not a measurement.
{"formula": "Sr3La3Zn2RuO12", "space_group": "Cm", "property": "a calculation that gave no result", "of": {"calculation": "the electrons' response", "settings": {"functional": "hse06"}}, "method": {"name": "the electrons' response in HSE06, for the crystal as relaxed in r²SCAN", "program": "dft"}, "notes": ["The remaining notes are on the crystal's structure and ground state.", "r²SCAN can choose the wrong magnetic order, or give one to a crystal that really has none."], "caution": "The crystal's structure or ground state is in some doubt; see the notes after the results.", "structure": {"cell": {"a": 12.683, "b": 5.532, "c": 10.441, "beta": 127.2}, "sites": [["Sr", "2a", 0, 0, 0], ["Sr", "2a", 0.0498, 0, 0.6666], ["Sr", "2a", 0.3349, 0, 0.6617], ["La", "2a", 0.3743, 0, 0.3084], ["La", "2a", 0.6559, 0, 0.3139], ["La", "2a", 0.7253, 0, 0.0074], ["Zn", "2a", 0.0347, 0, 0.3291], ["Zn", "2a", 0.3624, 0, 0.9933], ["Ru", "2a", 0.6886, 0, 0.6606], ["O", "2a", 0.1939, 0, 0.0086], ["O", "2a", 0.2089, 0, 0.3421], ["O", "2a", 0.5385, 0, 0.6763], ["O", "2a", 0.541, 0, 0.0023], ["O", "2a", 0.8298, 0, 0.3047], ["O", "2a", 0.8376, 0, 0.6429], ["O", "4b", 0.0975, 0.257, 0.4953], ["O", "4b", 0.2731, 0.2547, 0.8226], ["O", "4b", 0.4434, 0.2484, 0.1646]], "relaxed_in": "r²SCAN", "starting_structure": "a calculated one from the Materials Project"}, "ground_state": {"method": "r²SCAN", "program": "dft", "energy_above_hull_meV_per_atom": 18, "magnetic_order": "antiferromagnetic"}, "notes_on_the_results": {"notes": ["It was stopped before it finished.", "The remaining notes are on the crystal's structure and ground state.", "Without a U, the gap in r²SCAN of a compound with moments on an open d shell can be several times too narrow.", "The ground state leaves out spin–orbit coupling, which is strong on Ru, and can change or remove the moments, and with them the order and any gap."]}, "run_times": {"this_calculation": ["HSE06 single point (42 atoms, 20 k-points, spin-polarised): 3.5 min on 16 vCPUs (Intel Xeon).", "HSE06 DFPT permittivity and Born charges with their ground state, unfinished (42 atoms, 20 k-points, spin-polarised): 16 h on 32 vCPUs (Intel Xeon).", "Together these used 500 vCPU-hours."]}}